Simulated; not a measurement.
{"formula": "PdAg2F", "space_group": "P4/mmm", "property": "Bader charges", "method": {"name": "r²SCAN, with Bader's analysis of the density", "program": "our DFT code", "known_error": "In our tests on over 100 crystals, our DFT code's and VASP's mean charges of an element differed by 0.01 e in the median, and by about 0.3 e at most, in perchlorates, where our DFT code's match a calculation with all the electrons."}, "notes": ["A Bader charge is not an oxidation state: in a salt it's usually smaller, and in an alloy it also counts how the atoms share the space.", "Our own script averages the atoms' charges, and gives any maximum of the density on a bond between two like atoms of a non-metal or metalloid to those atoms.", "Electrons between the atoms, as in an electride, count as an atom's unless the density has a maximum there."], "values": {"mean_charges_e": {"Pd": -0.1, "Ag": 0.42, "F": -0.74}, "mean_basin_volumes_Å3": {"Pd": 16.5, "Ag": 15.5, "F": 10.8}}, "structure": {"cell": {"a": 2.83, "c": 7.286}, "sites": [["Pd", "1a", 0, 0, 0], ["Ag", "2h", 0.5, 0.5, 0.2757], ["F", "1b", 0, 0, 0.5]], "relaxed_in": "r²SCAN", "starting_structure": "a calculated one from the Alexandria database"}, "ground_state": {"method": "r²SCAN", "program": "our DFT code", "energy_above_hull_meV_per_atom": 41, "magnetic_order": "none"}, "run_times": {"this_property": ["Our DFT code, r²SCAN single point with Bader charges (4 atoms, 3,468 k-points): 29 s on 4 vCPUs (Intel Xeon)."]}}